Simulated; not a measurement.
{"formula": "TlSc3N2", "space_group": "P6_3/mmc", "property": "relaxed structure and formation energy", "method": {"name": "r²SCAN", "program": "our DFT code", "known_error": "On compounds other than oxides and halides in our tests, it missed measured formation enthalpies by 0.06 eV per atom and volumes by 1.6% on average. Its competing phases and elements may have used any of our builds. Put on one zero, their energies agreed within 0.13 meV per atom in nine of ten, but about one magnetic run in fifty ended in another state."}, "notes": ["A learned potential took the relaxation's first steps, and DFT finished it. No distortion of lower symmetry was looked for, except any that an order of spins or orbitals brings, so the crystal may be unstable against one.", "The values with spin–orbit coupling rest on a further run, with no atom moved. All the others leave it out. In our tests on six compounds, our DFT code and VASP differed by 0.01 eV per atom on average in the coupling's effect on the formation energy.", "The hull is built from a list of measured and predicted phases of these elements, in the same method. Most of those were relaxed by a learned potential and then loosely by DFT, which in a few left the potential's cell as it was.", "In our tests the cohesive energies of 22 transition metals missed by 0.4 eV per atom on average, and a compound carries its elements' errors in proportion.", "Without spin–orbit coupling, which lowers free atoms of Tl, Pb, Bi and Po, the cohesive energy is too high.", "The states at the Fermi level are averaged over about 0.1 eV.", "A label such as Sc1 counts that element's sites, in the structure's order.", "Our list of phases has no other structure of this formula, so none was compared."], "structure": {"cell": {"a": 3.253, "c": 19.929}, "sites": [["Tl", "2b", 0, 0, 0.25], ["Sc", "2a", 0, 0, 0], ["Sc", "4f", "1/3", "2/3", 0.1237], ["N", "4f", "1/3", "2/3", 0.5671]], "relaxed_in": "r²SCAN", "before_relaxation": {"source": "a calculated one from the Open Quantum Materials Database", "space_group": "P6_3/mmc", "cell": {"a": 3.255, "c": 20.024}, "sites": [["Tl", "2b", 0, 0, 0.25], ["Sc", "2a", 0, 0, 0], ["Sc", "4f", "1/3", "2/3", 0.1233], ["N", "4f", "1/3", "2/3", 0.5671]]}}, "values": {"formation_energy_eV_per_atom": -1.591, "energy_above_hull_meV_per_atom": 1, "cohesive_energy_eV_per_atom": 5.55, "band_gap_eV": 0.0, "states_at_fermi_level_per_eV_per_atom": 0.31, "unenhanced_sommerfeld_coefficient_mJ_per_K2_per_mol_of_atoms": 0.73, "density_g_per_cm3": 6.68, "volume_Å3_per_atom": 15.22, "magnetic_order": "none", "formation_energy_with_spin_orbit_eV_per_atom": -1.608, "band_gap_with_spin_orbit_eV": 0.0, "states_at_fermi_level_with_spin_orbit_per_eV_per_atom": 0.31, "dimensions_of_bonding": 3, "is_polar": false, "nearest_neighbours_Å": {"Sc–N": 2.19, "Tl–Sc": 3.14}, "neighbours": {"Tl": "6 Sc at 3.14 Å and 6 Tl at 3.25 Å [anticuboctahedron]", "Sc1": "6 N at 2.31 Å and 12 Sc (6 at 3.10 and 6 at 3.25 Å) [ScN₆ octahedron]", "Sc2": "3 N at 2.19 Å, 9 Sc (3 at 3.10 and 6 at 3.25 Å) and 3 Tl at 3.14 Å", "N": "6 Sc (3 at 2.19 and 3 at 2.31 Å) [NSc₆ octahedron, angles 87 to 96°]"}, "lowest_mixture_of_other_formulas": [{"formula": "ScN", "space_group": "Fm-3m", "share_of_atoms": 0.5, "formation_energy_eV_per_atom": -2.18, "structure_is_from": "the Materials Project"}, {"formula": "Sc3TlN", "space_group": "Pm-3m", "share_of_atoms": 0.417, "formation_energy_eV_per_atom": -1.206, "structure_is_by_analogy": true}, {"formula": "Tl", "share_of_atoms": 0.083}], "energy_above_that_mixture_meV_per_atom": 1}, "notes_on_the_results": {"notes": ["Through its 6 N, Sc1 shares edges with 12 Sc, and corners with 6 Sc (Sc–N–Sc 176°). Through its 3 N, Sc2 shares edges with 3 Sc, and corners with 9 Sc (Sc–N–Sc 96 to 176°). That count leaves out Tl.", "The formation energy is relative to hcp Tl, hcp Sc (ferromagnetic in r²SCAN, unlike the real metal; the moments lower that metal by about 40 meV per Sc atom) and N₂ molecules.", "The relaxed crystal is itself among the listed phases, one from OQMD.", "No lower state came from starting with parallel spins."]}, "run_times": {"relaxation_and_ground_state": ["The learned potential PET-MAD, first guess at the structure, which DFT may not use (12 atoms): 10 s on 4 vCPUs (AMD EPYC).", "Our DFT code, r²SCAN single point, 5 runs (12 atoms): from 15 s (242 k-points, light settings) to 27 s (242 k-points, spin-polarised, light settings) on 4 vCPUs (Intel Xeon), summing to 1.9 min.", "Our DFT code, r²SCAN relaxation (12 atoms, 288 k-points, 6 steps): 10 s on 16 vCPUs (Intel Xeon).", "Our DFT code, r²SCAN single point with band energies (12 atoms, 288 k-points, bands at 138 k-points): 18 s on 16 vCPUs (Intel Xeon).", "Our DFT code, r²SCAN single point with density of states (12 atoms, 162 k-points, 1,296-point k-mesh for the density of states): 24 s on 4 vCPUs (Intel Xeon).", "Our DFT code, r²SCAN+SOC single point with density of states (12 atoms, 162 k-points, 1,296-point k-mesh for the density of states): 22 s on 16 vCPUs (Intel Xeon).", "Together these used 23 vCPU-minutes."]}}